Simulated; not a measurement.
{"formula": "C5H9CdClN2S3", "space_group": "P-1", "property": "electric field gradients and quadrupole couplings", "method": {"name": "r²SCAN+rVV10", "program": "dft", "known_error": "In our tests on 74 crystals, 83 quadrupole couplings of various elements lay typically 10% from the measured ones, and within 25% four times in five, though small ones can be far off."}, "notes": ["The gradients are for atoms at rest. Vzz is the tensor's principal value of largest size. A coupling is the size of eQVzz/h, for the isotope's tabulated quadrupole moment Q (Stone, IAEA, INDC(NDS)-0833, 2021). A site's number counts its element's sites in the structure's order.", "Our tests had no ²H, and no ¹⁴N in a molecule. Where water or a CH₃, NH₃ or NH₄ group turns, a measured coupling is an average, and can be far smaller.", "The remaining notes are on the crystal's structure and ground state.", "The gap in r²SCAN+rVV10 is typically 20 to 30% too narrow, by our tests."], "caution": "Some of these results are doubtful; see the notes after them.", "values": {"sites": {"N1": {"Vzz_1e21_V_per_m2": -3.68, "asymmetry": 0.18, "isotope": "14N", "quadrupole_coupling_size_MHz": 1.82, "highest_NQR_line_MHz": 1.45}, "N2": {"Vzz_1e21_V_per_m2": -3.24, "asymmetry": 0.25, "isotope": "14N", "quadrupole_coupling_size_MHz": 1.6, "highest_NQR_line_MHz": 1.3}, "H1": {"Vzz_1e21_V_per_m2": 2.75, "asymmetry": 0.05, "isotope": "2H", "quadrupole_coupling_size_MHz": 0.19, "highest_NQR_line_MHz": 0.145}, "H2": {"Vzz_1e21_V_per_m2": 2.76, "asymmetry": 0.06, "isotope": "2H", "quadrupole_coupling_size_MHz": 0.191, "highest_NQR_line_MHz": 0.146}, "H3": {"Vzz_1e21_V_per_m2": 2.72, "asymmetry": 0.05, "isotope": "2H", "quadrupole_coupling_size_MHz": 0.188, "highest_NQR_line_MHz": 0.143}, "H4": {"Vzz_1e21_V_per_m2": 2.71, "asymmetry": 0.06, "isotope": "2H", "quadrupole_coupling_size_MHz": 0.187, "highest_NQR_line_MHz": 0.143}, "H5": {"Vzz_1e21_V_per_m2": 2.69, "asymmetry": 0.04, "isotope": "2H", "quadrupole_coupling_size_MHz": 0.186, "highest_NQR_line_MHz": 0.141}, "H6": {"Vzz_1e21_V_per_m2": 2.71, "asymmetry": 0.04, "isotope": "2H", "quadrupole_coupling_size_MHz": 0.187, "highest_NQR_line_MHz": 0.142}, "H7": {"Vzz_1e21_V_per_m2": 2.79, "asymmetry": 0.05, "isotope": "2H", "quadrupole_coupling_size_MHz": 0.193, "highest_NQR_line_MHz": 0.147}, "H8": {"Vzz_1e21_V_per_m2": 2.7, "asymmetry": 0.04, "isotope": "2H", "quadrupole_coupling_size_MHz": 0.186, "highest_NQR_line_MHz": 0.141}, "H9": {"Vzz_1e21_V_per_m2": 2.74, "asymmetry": 0.05, "isotope": "2H", "quadrupole_coupling_size_MHz": 0.189, "highest_NQR_line_MHz": 0.144}, "Cd": {"Vzz_1e21_V_per_m2": 2.78, "asymmetry": 0.8}, "C1": {"Vzz_1e21_V_per_m2": -3.26, "asymmetry": 0.1}, "C2": {"Vzz_1e21_V_per_m2": 3.24, "asymmetry": 0.09}, "C3": {"Vzz_1e21_V_per_m2": 3.52, "asymmetry": 0.08}, "C4": {"Vzz_1e21_V_per_m2": -3.29, "asymmetry": 0.01}, "C5": {"Vzz_1e21_V_per_m2": 3.48, "asymmetry": 0.11}, "S1": {"Vzz_1e21_V_per_m2": 21.0, "asymmetry": 0.27, "isotope": "33S", "quadrupole_coupling_size_MHz": 35.3, "highest_NQR_line_MHz": 17.9}, "S2": {"Vzz_1e21_V_per_m2": -18.5, "asymmetry": 0.03, "isotope": "33S", "quadrupole_coupling_size_MHz": 31.0, "highest_NQR_line_MHz": 15.5}, "S3": {"Vzz_1e21_V_per_m2": 21.0, "asymmetry": 0.23, "isotope": "33S", "quadrupole_coupling_size_MHz": 35.2, "highest_NQR_line_MHz": 17.8}, "Cl": {"Vzz_1e21_V_per_m2": -6.39, "asymmetry": 0.38, "Vzz_axis": "towards a neighbouring H", "isotope": "35Cl", "quadrupole_coupling_size_MHz": 12.6, "highest_NQR_line_MHz": 6.46}}}, "structure": {"cell": {"a": 7.897, "b": 8.653, "c": 8.982, "alpha": 107.05, "beta": 106.66, "gamma": 95.46}, "sites": [["N", "2i", 0.0865, 0.4947, 0.3494], ["N", "2i", 0.301, 0.8607, 0.3948], ["H", "2i", 0.0351, 0.7001, 0.0993], ["H", "2i", 0.0066, 0.2213, 0.5969], ["H", "2i", 0.0672, 0.1268, 0.9191], ["H", "2i", 0.1215, 0.062, 0.6414], ["H", "2i", 0.1521, 0.3244, 0.0806], ["H", "2i", 0.2237, 0.2134, 0.5746], ["H", "2i", 0.3792, 0.1011, 0.9008], ["H", "2i", 0.5017, 0.2989, 0.0459], ["H", "2i", 0.5108, 0.2378, 0.8404], ["Cd", "2i", 0.3543, 0.6693, 0.522], ["C", "2i", 0.0253, 0.6223, 0.6885], ["C", "2i", 0.0902, 0.2602, 0.9484], ["C", "2i", 0.1366, 0.1891, 0.6431], ["C", "2i", 0.3179, 0.9674, 0.3412], ["C", "2i", 0.4278, 0.2289, 0.9169], ["S", "2i", 0.1835, 0.7846, 0.7473], ["S", "2i", 0.2406, 0.323, 0.8517], ["S", "2i", 0.3327, 0.1139, 0.263], ["Cl", "2i", 0.4953, 0.4811, 0.6899]], "relaxed_in": "r²SCAN+rVV10", "starting_structure": "a measured one from the Crystallography Open Database"}, "ground_state": {"method": "r²SCAN+rVV10", "program": "dft", "energy_above_hull_meV_per_atom": 226, "magnetic_order": "none"}, "notes_on_the_results": {"notes": ["By Löwdin's projections, Cl's p orbital along the axis of Vzz holds 1.95 electrons, and the two across it 1.87 each on average. These counts move charge from anions to cations, so they compare only between sites with like neighbours, and to about 0.03 electron. In our tests an imbalance of under 0.2 electron followed the gradient poorly.", "Where the asymmetry is near 1, Vzz's sign and axis say little.", "The remaining notes are on the crystal's structure and ground state.", "Its volume ends 6% smaller than in the measured structure from which it began. The calculation leaves out thermal and zero-point expansion."]}, "run_times": {"this_property": ["r²SCAN+rVV10 single point with electric field gradients (42 atoms, 96 k-points): 27 s on 16 vCPUs (AMD EPYC).", "r²SCAN+rVV10 single point (42 atoms, 96 k-points): 54 s on 16 vCPUs (AMD EPYC).", "Together these used 22 vCPU-minutes."]}}